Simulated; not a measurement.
{"formula": "Ca2Y3Mg2", "space_group": "Cmmm", "property": "a calculation that gave no result", "of": {"calculation": "the spins' linear response", "settings": {"transition": "Curie", "functional": "r2SCAN"}}, "method": {"name": "the spins' linear response, for the crystal as relaxed in r²SCAN", "program": "dft"}, "caution": "The crystal's structure or ground state is in some doubt; see the notes after the results.", "structure": {"cell": {"a": 3.841, "b": 32.317, "c": 3.721}, "sites": [["Ca", "4i", 0, 0.1987, 0], ["Y", "2c", 0.5, 0, 0.5], ["Y", "4i", 0, 0.0738, 0], ["Mg", "4j", 0, 0.3668, 0.5]], "relaxed_in": "r²SCAN", "starting_structure": "a calculated one from the Alexandria database"}, "ground_state": {"method": "r²SCAN", "program": "dft", "energy_above_hull_meV_per_atom": 78, "magnetic_order": "ferromagnetic", "kind_of_order_is_decided_in_this_method": false}, "notes_on_the_results": {"notes": ["The calculation in r²SCAN gave no ordering temperature. The response couldn't be completed, as happens where a moment dies on the finer mesh or the state is unstable, so there are no values.", "The remaining notes are on the crystal's structure and ground state.", "The magnetic order is undecided, since the lowest states are too close to rank with confidence. DFT often gives a metal weak moments that the real one lacks, so this one's may not be real."]}, "run_times": {"this_calculation": ["r²SCAN single point (7 atoms, 77 k-points, spin-polarised, light settings): 44 s on 4 vCPUs (Intel Xeon).", "r²SCAN single point with exchange couplings, stopped by an error (7 atoms, 585 k-points, spin-polarised): 4.6 min on 16 vCPUs (Intel Xeon).", "Together these used 76 vCPU-minutes."]}}